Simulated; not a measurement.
{"formula": "BaCrO3", "space_group": "P6_3/mmc", "property": "phonon spectrum", "method": {"name": "harmonic phonons by finite displacements in r²SCAN+U", "program": "Our DFT code for the forces and phonopy 4.13 for the interpolation, with our own scripts for the force constants and sums", "known_error": "In our tests of r²SCAN, 11 of 136 crystals with a measured structure had an imaginary mode, and in 7 crystals whose lowest mode was at 20i to 73i cm⁻¹, VASP's lay within 9 cm⁻¹ of it."}, "notes": ["The force constants are from frozen waves at 4 distinct wavevectors, on a superlattice that is at least 11 Å across.", "The electrons are smeared by 0.15 eV, which weakens any anomaly that comes from the Fermi surface.", "The zone's boundary is listed only where a wave doubles the cell.", "The forces are those of its calculated ferrimagnetic order at 0 K.", "r²SCAN can invent an imaginary mode in a magnetic metal: in our test it gave a stable ferromagnet (hcp Co) a large one, in two programs.", "The k-points can move a metal's low modes far: in our tests a denser mesh raised one by half in one metal, and made a large imaginary one real in another.", "The dispersion's lines are in the reciprocal axes of the conventional cell, and run from Γ up to the wave that doubles the primitive cell. A point with * is interpolated, which is least sure for the lowest branches, and can make a real mode imaginary. A mode with * that lies below the lowest calculated one may be the interpolation's own error.", "A negative frequency is an imaginary one.", "The remaining notes are on the crystal's structure and ground state.", "r²SCAN+U can choose the wrong magnetic order, or give one to a crystal that really has none."], "caution": "Some of these results are doubtful; see the notes after them.", "structure": {"cell": {"a": 5.641, "c": 13.68}, "sites": [["Ba", "2b", 0, 0, 0.25], ["Ba", "4f", "1/3", "2/3", 0.0931], ["Cr", "2a", 0, 0, 0], ["Cr", "4f", "1/3", "2/3", 0.6534], ["O", "6h", 0.5213, 0.0426, 0.25], ["O", "12k", 0.1709, 0.3418, 0.5822]], "relaxed_in": "r²SCAN+U (U = 1 eV on Cr)", "starting_structure": "a calculated one from the Materials Project"}, "values": {"has_imaginary_modes": true, "most_imaginary_frequency_cm-1": -342, "most_imaginary_at": "M", "highest_frequency_cm-1": 724, "optical_frequencies_at_gamma_cm-1": [-275, -275, 60, 60, 70, 70, 96, 108, 110, 111, 111, 111, 123, 127, 127, 129, 129, 150, 169, 169, 171, 171, 179, 179, 180, 189, 189, 197, 219, 228, 228, 230, 230, 231, 233, 260, 260, 283, 283, 285, 288, 293, 301, 301, 306, 306, 317, 323, 323, 336, 346, 356, 356, 358, 376, 376, 391, 391, 405, 405, 419, 419, 419, 425, 427, 427, 465, 466, 466, 466, 468, 471, 471, 476, 476, 488, 488, 494, 494, 498, 498, 505, 512, 627, 631, 717, 724], "frequencies_at_zone_boundary_cm-1": {"M": [-342, -273, 76, 77, 84, 92, 95, 98, 100, 101, 103, 105, 105, 105, 105, 111, 116, 117, 127, 133, 161, 165, 178, 180, 194, 195, 197, 207, 210, 217, 217, 222, 240, 242, 246, 247, 248, 252, 256, 260, 265, 266, 276, 284, 293, 310, 313, 320, 322, 327, 327, 330, 332, 338, 343, 348, 355, 355, 357, 365, 388, 390, 400, 414, 417, 434, 439, 440, 447, 457, 459, 463, 466, 466, 469, 470, 472, 477, 482, 483, 494, 499, 512, 524, 542, 561, 584, 584, 695, 703], "L": [-236, -236, -146, -146, 88, 88, 96, 96, 101, 101, 103, 103, 104, 104, 110, 110, 116, 116, 121, 121, 134, 134, 172, 172, 179, 179, 196, 196, 212, 212, 223, 223, 235, 235, 237, 237, 254, 254, 255, 255, 265, 265, 290, 290, 303, 303, 313, 313, 322, 322, 334, 334, 336, 336, 345, 345, 356, 356, 361, 361, 400, 400, 417, 417, 420, 420, 435, 435, 440, 440, 464, 464, 465, 465, 470, 470, 481, 481, 482, 482, 499, 499, 516, 516, 552, 552, 584, 584, 699, 699], "A": [-135, -135, -135, -135, 38, 38, 38, 38, 77, 77, 104, 104, 110, 110, 110, 110, 117, 117, 133, 133, 133, 133, 163, 163, 171, 171, 171, 171, 188, 188, 188, 188, 194, 194, 243, 243, 243, 243, 261, 261, 278, 278, 294, 294, 294, 294, 310, 310, 313, 313, 313, 313, 325, 325, 368, 368, 368, 368, 388, 388, 399, 399, 399, 399, 427, 427, 427, 427, 452, 452, 467, 467, 468, 468, 468, 468, 482, 482, 482, 482, 496, 496, 496, 496, 510, 510, 628, 628, 720, 720]}, "dispersion_cm-1": {"(ζ, 0, 0)": {"ζ = 0": [-275, -275, 0, 0, 0, 60, 60, 70, 70, 96, 108, 111, 111, 111, 111, 123, 127, 127, 129, 129, 150, 169, 169, 171, 171, 179, 179, 180, 189, 189, 197, 219, 228, 228, 230, 230, 231, 233, 260, 260, 283, 283, 285, 288, 293, 301, 301, 306, 306, 317, 323, 323, 336, 346, 356, 356, 358, 376, 376, 391, 391, 405, 405, 419, 419, 419, 425, 427, 427, 465, 465, 465, 466, 468, 471, 471, 476, 476, 488, 488, 494, 494, 498, 498, 505, 512, 627, 631, 717, 724], "ζ = 1/4*": [-302, -198, 50, 57, 73, 83, 84, 92, 96, 100, 101, 103, 110, 112, 113, 117, 118, 121, 127, 130, 152, 163, 164, 174, 184, 188, 189, 191, 198, 204, 206, 221, 225, 229, 234, 243, 245, 258, 258, 259, 276, 278, 278, 284, 293, 295, 304, 304, 305, 307, 316, 319, 327, 335, 353, 354, 361, 369, 374, 381, 383, 402, 407, 415, 420, 420, 432, 434, 443, 457, 464, 466, 469, 470, 471, 472, 474, 482, 482, 489, 493, 501, 502, 511, 517, 521, 611, 616, 702, 706], "ζ = 1/2": [-342, -273, 76, 77, 84, 92, 95, 98, 100, 101, 103, 105, 105, 105, 105, 111, 116, 117, 127, 133, 161, 165, 178, 180, 194, 195, 197, 207, 210, 217, 217, 222, 240, 242, 246, 247, 248, 252, 256, 260, 265, 266, 276, 284, 293, 310, 313, 320, 322, 327, 327, 330, 332, 338, 343, 348, 355, 355, 357, 365, 388, 390, 400, 414, 417, 434, 439, 440, 447, 457, 459, 463, 466, 466, 469, 470, 472, 477, 482, 483, 494, 499, 512, 524, 542, 561, 584, 584, 695, 703]}, "(ζ, ζ, 0)": {"ζ = 0": [-275, -275, 0, 0, 0, 60, 60, 70, 70, 96, 108, 111, 111, 111, 111, 123, 127, 127, 129, 129, 150, 169, 169, 171, 171, 179, 179, 180, 189, 189, 197, 219, 228, 228, 230, 230, 231, 233, 260, 260, 283, 283, 285, 288, 293, 301, 301, 306, 306, 317, 323, 323, 336, 346, 356, 356, 358, 376, 376, 391, 391, 405, 405, 419, 419, 419, 425, 427, 427, 465, 465, 465, 466, 468, 471, 471, 476, 476, 488, 488, 494, 494, 498, 498, 505, 512, 627, 631, 717, 724], "ζ = 1/3*": [-372, -126, -126, -34, 84, 87, 87, 97, 97, 100, 101, 101, 102, 108, 110, 110, 111, 120, 120, 132, 132, 170, 170, 171, 182, 192, 206, 217, 217, 217, 222, 222, 232, 234, 234, 234, 242, 242, 255, 255, 280, 280, 294, 294, 307, 314, 316, 316, 319, 323, 323, 326, 326, 330, 343, 343, 360, 361, 361, 367, 369, 369, 410, 419, 419, 419, 440, 440, 444, 444, 453, 453, 453, 464, 467, 467, 476, 476, 492, 492, 497, 508, 525, 525, 561, 561, 575, 575, 704, 721], "ζ = 1/2": [-342, -273, 76, 77, 84, 92, 95, 98, 100, 101, 103, 105, 105, 105, 105, 111, 116, 117, 127, 133, 161, 165, 178, 180, 194, 195, 197, 207, 210, 217, 217, 222, 240, 242, 246, 247, 248, 252, 256, 260, 265, 266, 276, 284, 293, 310, 313, 320, 322, 327, 327, 330, 332, 338, 343, 348, 355, 355, 357, 365, 388, 390, 400, 414, 417, 434, 439, 440, 447, 457, 459, 463, 466, 466, 469, 470, 472, 477, 482, 483, 494, 499, 512, 524, 542, 561, 584, 584, 695, 703]}, "(0, 0, ζ)": {"ζ = 0": [-275, -275, 0, 0, 0, 60, 60, 70, 70, 96, 108, 111, 111, 111, 111, 123, 127, 127, 129, 129, 150, 169, 169, 171, 171, 179, 179, 180, 189, 189, 197, 219, 228, 228, 230, 230, 231, 233, 260, 260, 283, 283, 285, 288, 293, 301, 301, 306, 306, 317, 323, 323, 336, 346, 356, 356, 358, 376, 376, 391, 391, 405, 405, 419, 419, 419, 425, 427, 427, 465, 465, 465, 466, 468, 471, 471, 476, 476, 488, 488, 494, 494, 498, 498, 505, 512, 627, 631, 717, 724], "ζ = 1/4*": [-241, -241, 19, 19, 42, 50, 50, 65, 65, 96, 103, 108, 109, 109, 112, 121, 127, 127, 128, 128, 153, 164, 164, 169, 169, 181, 182, 182, 183, 183, 184, 198, 198, 208, 235, 235, 245, 251, 253, 253, 277, 288, 288, 288, 299, 299, 302, 308, 308, 315, 319, 319, 324, 339, 361, 361, 371, 374, 374, 393, 393, 403, 403, 405, 423, 423, 427, 427, 439, 461, 466, 467, 467, 468, 470, 470, 478, 478, 487, 487, 495, 495, 498, 498, 507, 512, 627, 630, 718, 723], "ζ = 1/2": [-135, -135, -135, -135, 38, 38, 38, 38, 77, 77, 104, 104, 110, 110, 110, 110, 117, 117, 133, 133, 133, 133, 163, 163, 171, 171, 171, 171, 188, 188, 188, 188, 194, 194, 243, 243, 243, 243, 261, 261, 278, 278, 294, 294, 294, 294, 310, 310, 313, 313, 313, 313, 325, 325, 368, 368, 368, 368, 388, 388, 399, 399, 399, 399, 427, 427, 427, 427, 452, 452, 467, 467, 468, 468, 468, 468, 482, 482, 482, 482, 496, 496, 496, 496, 510, 510, 628, 628, 720, 720]}}, "density_of_states": {"bin_width_cm-1": 40, "percent_of_modes": [0, 2, 14, 5, 7, 8, 7, 9, 7, 6, 7, 11, 7, 2, 1, 1, 0, 2, 0], "percent_imaginary": 3.3}, "mean_frequency_cm-1": null, "zero_point_energy_meV_per_atom": null, "vibrational_entropy_J_per_K_mol_atoms": null, "isochoric_heat_capacity_J_per_K_mol_atoms": null}, "ground_state": {"method": "r²SCAN+U", "program": "our DFT code", "energy_above_hull_meV_per_atom": 65, "magnetic_order": "ferrimagnetic", "kind_of_order_is_decided_in_this_method": false}, "notes_on_the_results": {"notes": ["The imaginary modes weren't calculated again with more k-points, although too few can make one where the bands are steep.", "There are imaginary modes at 4 of the 4 wavevectors that were calculated. The lowest calculated mode is 342i cm⁻¹ at M. It has 71% of its kinetic energy on O and 29% on Cr, and moves the atoms mostly perpendicular to c. O moves furthest. So the crystal, as calculated, would distort at 0 K.", "The sums over the modes don't count as values, since they need every mode to be real. With every imaginary mode, which is 3.3% of all, taken as a real one of the same size, the sums over the zone give a mean frequency of 306 cm⁻¹, a zero-point energy of 56.9 meV per atom, and at 298 K an entropy of 21.9 and a heat capacity of 20.4 J/(K·mol of atoms). The lowest gap in the spectrum runs from 561 to 574 cm⁻¹.", "It's calculated as a metal, without LO–TO splitting, so if the real crystal has a gap, the top of each band of modes may be too low.", "The remaining notes are on the crystal's structure and ground state.", "The Cr ions lie on a symmetry axis and, by a rough count from the net moment, may have their d level partly filled, and no run started from a Jahn–Teller distortion that alternates from ion to ion. So r²SCAN+U could have missed a gap that needs such a distortion, or an order of the orbitals or charges.", "The crystal comes out as a metal with its U, which suits insulators: a U favours moments, and an order of charges or orbitals that would open a gap can be missed."]}, "run_times": {"this_property": ["Our DFT code, r²SCAN+U single point, 50 runs (spin-polarised): from 37 s (30 atoms, 192 k-points) to 17 min (60 atoms, 96 k-points) on 16 vCPUs, summing to 5.5 h.", "phonopy, phonon spectrum and thermal properties from given force constants (30 atoms): 3 s on 4 vCPUs (Intel Xeon).", "phonopy, phonon density of states from given force constants (30 atoms): 2 s on 4 vCPUs (Intel Xeon).", "phonopy, phonon dispersion from given force constants (30 atoms): 2 s on 4 vCPUs (Intel Xeon).", "Together these used 88 vCPU-hours."]}}